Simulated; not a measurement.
{"formula": "Ag3NiF7", "space_group": "C2/m", "property": "phonon spectrum", "method": {"name": "harmonic phonons by finite displacements in r²SCAN+U", "program": "Our DFT code for the forces and phonopy 4.13 for the interpolation, with our own scripts for the force constants and sums", "known_error": "In our tests of r²SCAN, 11 of 136 crystals with a measured structure had an imaginary mode, and in 7 crystals whose lowest mode was at 20i to 73i cm⁻¹, VASP's lay within 9 cm⁻¹ of it."}, "notes": ["The force constants are from frozen waves at 8 distinct wavevectors, on a superlattice that is at least 12 Å across.", "In its magnetic state the force constants repeat in a cell 2 times the primitive one, in which modes are counted.", "The electrons are smeared by 0.15 eV, which weakens any anomaly that comes from the Fermi surface.", "The modes are counted in a larger cell than the crystal's primitive one, and each wave holds several of the crystal's own. So Γ, the zone's boundary and a wave that doubles the cell are here the larger cell's, and no frequency counts as the crystal's value at one of those.", "r²SCAN can invent an imaginary mode in a magnetic metal: in our test it gave a stable ferromagnet (hcp Co) a large one, in two programs.", "The k-points can move a metal's low modes far: in our tests a denser mesh raised one by half in one metal, and made a large imaginary one real in another.", "A negative frequency is an imaginary one.", "Wavevectors q are in the reciprocal axes of the conventional cell.", "The remaining notes are on the crystal's structure and ground state.", "r²SCAN+U can choose the wrong magnetic order, or give one to a crystal that really has none."], "caution": "Some of these results are doubtful; see the notes after them.", "values": {"has_imaginary_modes": true, "most_imaginary_frequency_cm-1": -93, "most_imaginary_at": "q = (0, 0, 1/2), in the larger cell", "highest_frequency_cm-1": 507, "dispersion_in_the_larger_cell_cm-1": {"(ζ, 0, 0)": {"ζ = 0": [-53, -21, 0, 0, 0, 29, 31, 49, 56, 67, 70, 73, 74, 83, 88, 90, 97, 103, 107, 109, 121, 122, 139, 145, 148, 151, 155, 165, 165, 166, 186, 187, 192, 197, 205, 213, 221, 225, 227, 233, 235, 242, 268, 282, 286, 286, 294, 297, 300, 312, 348, 357, 359, 362, 368, 371, 392, 396, 403, 411, 413, 416, 423, 439, 504, 506], "ζ = 1/4*": [-46, -19, 2, 20, 30, 42, 51, 56, 58, 62, 67, 72, 85, 86, 90, 93, 93, 106, 111, 112, 119, 129, 134, 137, 144, 152, 166, 166, 170, 173, 175, 180, 193, 198, 204, 210, 222, 228, 230, 232, 233, 239, 270, 270, 277, 287, 295, 297, 299, 309, 349, 356, 363, 366, 369, 373, 394, 400, 402, 410, 412, 415, 437, 444, 503, 506], "ζ = 1/2": [-31, -31, 20, 20, 44, 44, 52, 52, 64, 64, 68, 68, 91, 91, 96, 96, 101, 101, 121, 121, 123, 123, 134, 134, 145, 145, 166, 166, 174, 174, 182, 182, 195, 195, 204, 204, 227, 227, 230, 230, 234, 234, 259, 259, 288, 288, 295, 295, 301, 301, 353, 353, 366, 366, 372, 372, 399, 399, 406, 406, 414, 414, 451, 451, 503, 503]}, "(0, ζ, 0)": {"ζ = 0": [-53, -21, 0, 0, 0, 29, 31, 49, 56, 67, 70, 73, 74, 83, 88, 90, 97, 103, 107, 109, 121, 122, 139, 145, 148, 151, 155, 165, 165, 166, 186, 187, 192, 197, 205, 213, 221, 225, 227, 233, 235, 242, 268, 282, 286, 286, 294, 297, 300, 312, 348, 357, 359, 362, 368, 371, 392, 396, 403, 411, 413, 416, 423, 439, 504, 506], "ζ = 1/4*": [-40, 8, 12, 31, 37, 54, 58, 59, 64, 70, 75, 77, 84, 86, 100, 102, 103, 108, 114, 116, 122, 128, 134, 136, 142, 158, 158, 159, 164, 175, 177, 180, 182, 193, 195, 205, 219, 225, 226, 232, 234, 238, 271, 284, 285, 292, 292, 295, 296, 315, 345, 353, 360, 364, 365, 370, 397, 398, 407, 410, 424, 429, 433, 438, 505, 506], "ζ = 1/2": [-21, -17, 26, 29, 57, 57, 63, 63, 67, 67, 80, 80, 100, 102, 110, 110, 121, 121, 123, 124, 124, 124, 139, 140, 147, 147, 160, 161, 161, 162, 164, 164, 193, 193, 193, 194, 215, 215, 221, 223, 240, 240, 281, 282, 284, 284, 293, 293, 308, 310, 346, 347, 362, 362, 367, 367, 403, 403, 404, 404, 430, 431, 450, 450, 505, 505]}, "(0, 0, ζ)": {"ζ = 0": [-53, -21, 0, 0, 0, 29, 31, 49, 56, 67, 70, 73, 74, 83, 88, 90, 97, 103, 107, 109, 121, 122, 139, 145, 148, 151, 155, 165, 165, 166, 186, 187, 192, 197, 205, 213, 221, 225, 227, 233, 235, 242, 268, 282, 286, 286, 294, 297, 300, 312, 348, 357, 359, 362, 368, 371, 392, 396, 403, 411, 413, 416, 423, 439, 504, 506], "ζ = 1/4*": [-59, -49, 26, 29, 32, 49, 55, 55, 60, 66, 72, 72, 73, 77, 84, 91, 94, 96, 107, 108, 121, 128, 142, 145, 146, 148, 149, 156, 161, 164, 175, 177, 196, 203, 208, 215, 224, 228, 234, 234, 241, 243, 261, 264, 264, 286, 294, 305, 308, 308, 328, 340, 364, 367, 377, 382, 400, 404, 405, 408, 415, 417, 429, 439, 504, 506], "ζ = 1/2": [-93, -43, 48, 49, 57, 59, 63, 65, 66, 67, 69, 70, 72, 74, 76, 89, 96, 105, 108, 109, 117, 128, 131, 132, 138, 147, 148, 158, 160, 167, 167, 170, 197, 205, 209, 216, 229, 230, 235, 239, 241, 243, 250, 252, 259, 278, 296, 300, 311, 316, 321, 331, 365, 365, 384, 388, 398, 404, 410, 411, 411, 427, 433, 440, 504, 506]}}, "density_of_states": {"bin_width_cm-1": 40, "percent_of_modes": [3, 13, 12, 13, 11, 8, 7, 7, 3, 7, 8, 3, 3], "percent_imaginary": 1.6}, "mean_frequency_cm-1": null, "zero_point_energy_meV_per_atom": null, "vibrational_entropy_J_per_K_mol_atoms": null, "isochoric_heat_capacity_J_per_K_mol_atoms": null}, "structure": {"cell": {"a": 7.875, "b": 6.911, "c": 6.232, "beta": 119.62}, "sites": [["Ag", "2a", 0, 0, 0], ["Ag", "4h", 0, 0.3045, 0.5], ["Ni", "2b", 0, 0.5, 0], ["F", "2c", 0, 0, 0.5], ["F", "4i", 0.2868, 0, 0.0803], ["F", "8j", 0.1112, 0.2891, 0.2467]], "relaxed_in": "r²SCAN+U (U = 2.4 eV on Ni)", "starting_structure": "a calculated one from the Alexandria database"}, "ground_state": {"method": "r²SCAN+U", "program": "our DFT code", "energy_above_hull_meV_per_atom": 55, "magnetic_order": "antiferromagnetic"}, "notes_on_the_results": {"notes": ["The imaginary modes weren't calculated again with more k-points, although too few can make one where the bands are steep.", "There are imaginary modes at 5 of the 8 wavevectors that were calculated. The lowest calculated mode is 93i cm⁻¹ at q = (0, 0, 1/2). It has 96% of its kinetic energy on F. F moves furthest. So the crystal, as calculated, would distort at 0 K, unless zero-point motion prevents it. Heat can make such a structure stable, which harmonic phonons can't show.", "At Γ the optical modes are at 53i, 21i, 29, 31, 49, 56, 67, 70, 73, 74, 83, 88, 90, 97, 103, 107, 109, 121, 122, 139, 145, 148, 151, 155, 165, 165, 166, 186, 187, 192, 197, 205, 213, 221, 225, 227, 233, 235, 242, 268, 282, 286, 286, 294, 297, 300, 312, 348, 357, 359, 362, 368, 371, 392, 396, 403, 411, 413, 416, 423, 439, 504 and 506 cm⁻¹.", "On the zone's boundary, where a wave doubles the cell, the lowest mode at each point is 93i cm⁻¹ at q = (0, 0, 1/2), 77i cm⁻¹ at q = (1/2, 0, −1/2), 31i cm⁻¹ at q = (1/2, 0, 0), 21i cm⁻¹ at q = (0, 1/2, 0), 22 cm⁻¹ at q = (1/2, 1/2, 0), 37 cm⁻¹ at q = (1/2, 1/2, −1/2) and 43 cm⁻¹ at q = (0, 1/2, 1/2).", "The sums over the modes don't count as values, since they need every mode to be real. With every imaginary mode, which is 1.6% of all, taken as a real one of the same size, the sums over the zone give a mean frequency of 217 cm⁻¹, a zero-point energy of 40.3 meV per atom, and at 298 K an entropy of 31.2 and a heat capacity of 22.3 J/(K·mol of atoms). The lowest gap in the spectrum runs from 451 to 502 cm⁻¹.", "It's calculated as a metal, without LO–TO splitting, so if the real crystal has a gap, the top of each band of modes may be too low.", "The forces are those of its calculated antiferromagnetic order at 0 K.", "The dispersion's lines are in the reciprocal axes of the conventional cell, and run from Γ up to the wave that doubles the cell in which modes are counted, so each point also has the modes that are folded onto it. A point with * is interpolated, which is least sure for the lowest branches, and can make a real mode imaginary.", "The remaining notes are on the crystal's structure and ground state.", "The crystal has moments on Ag, which has no U, and in our tests on such compounds so narrow a gap in r²SCAN+U was typically a seventh of HSE06's."]}, "run_times": {"this_property": ["Our DFT code, r²SCAN+U single point, 161 runs (spin-polarised): from 88 s (44 atoms, 96 k-points) to 6.2 min (88 atoms, 48 k-points) on 16 vCPUs, summing to 11 h.", "phonopy, phonon spectrum and thermal properties from given force constants (22 atoms): 3 s on 4 vCPUs (AMD EPYC).", "phonopy, phonon density of states from given force constants (22 atoms): 2 s on 4 vCPUs (AMD EPYC).", "phonopy, phonon dispersion from given force constants (22 atoms): 2 s on 4 vCPUs (AMD EPYC).", "Together these used 178 vCPU-hours."]}}